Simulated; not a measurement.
{"material": "amorphous SiO₂/largely crystalline HfO₂ with an oxide layer of 75% Te and 25% Sr", "family": "dipole layers between amorphous silica and largely crystalline hafnia", "design": {"dopant": "Sr", "codopant": "Te", "share": 75}, "added_cations_1e14_per_cm2": {"Sr": 1.81, "Te": 5.44}, "method": "Learned potentials made this structure. NEP89 quenched the two films, and PET-MAD relaxed them, and then, with every mass set to 25 u, melted the middle of the stack at 5000 K, held it at 3200 K for 4.5 ps, cooled it to 1400 K in 9 ps and then to 100 K, and relaxed it. r²SCAN at 500 eV (PAW, Γ point, dipole correction) then relaxed it for up to 12 steps, towards 0.12 eV/Å. Atoms tagged 0 stayed where the potentials put them, and those tagged 2 moved as one body. The undoped stacks' and crystalline oxides' values were calculated beforehand in the DFT code, with the same PAW files. A threshold shift is the vacuum step of a blank, which is the same stack with a layer of HfO₂, less this stack's.", "check_against_measurements": "This method missed its check: for six elements, differences between mean shifts were 0.32 V off, where 0.25 was allowed and predicting no change gives 0.44. That supports a large change's direction, and not its size. The other quantities are unchecked. Measured with Sr alone, in other stacks: the most negative of five caps of unknown dose (Kirsch et al., Applied Physics Letters, 2008), whose shifts were 0.25 to 0.6 V in size (Sivasubramani et al., VLSI Symposium 2007). No measured shift was compared for Te.", "limits": "There is no silicon channel, gate metal or fixed charge, and the layer was put at the interface by hand. The potentials have no explicit long-range electrostatics. PET-MAD's energies favour large dipoles more than r²SCAN's do, so it probably exaggerates differences between layers. The slab's free faces can set its gap. The melt's height is fixed by an assumed volume for each oxide, which the added thickness mostly repeats.", "note": "This is one small glass. Its step scatters from glass to glass by 0.6 to 1.2 V, depending on the layer, so only the mean of many is a prediction. A state's shares are as the DFT code divides it among the atoms, and another division would give other shares.", "zero_of_the_shifts": "The blank only adds HfO₂ to HfO₂, which should shift nothing, yet its vacuum step lies 0.26 ± 0.05 V from that of the stack with no layer, for an unknown cause. So the zero of these shifts is unsure by about that much, and those from the blank were mostly more negative than the measured ones.", "threshold_shift_of_all_cells_V": {"mean": -0.873, "standard_error": 0.079, "cells": 127, "mean_from_the_stack_with_no_layer": -0.61}, "r2SCAN": {"vacuum_step_hafnia_less_silica_eV": -0.381, "slab_gap_eV": 3.985, "highest_filled_state_shares": {"Si": 0.01, "O": 0.74, "Hf": 0.02, "Te": 0.23, "Sr": 0.01}, "lowest_empty_state_shares": {"Si": 0.04, "O": 0.5, "Hf": 0.04, "Te": 0.39, "Sr": 0.03}, "threshold_shift_V": -1.22, "largest_force_left_eV_per_angstrom": 0.079, "dopants": {"Sr": {"effective_coordination_number": 3.57, "oxygen_bond_angstrom": 2.39, "share_of_its_oxygens_on_Si": 0.29, "share_of_its_oxygens_on_Hf": 0.0}, "Te": {"effective_coordination_number": 3.19, "oxygen_bond_angstrom": 1.91, "share_of_its_oxygens_on_Si": 0.1, "share_of_its_oxygens_on_Hf": 0.65}}, "Si_O_Si_bridges": 46, "oxygens_on_one_Si": 4, "O_O_bonds": 0}, "structure_from_the_learned_potentials": {"cell_angstrom": [10.5, 10.5, 30.0], "elements": "Si Si Si Si O Si O O O O O O O O Si O Si O O O O Si Si O Si O Si Si O Si O Si O O Si O O Si Si O Si O O O Si O Si O O O O O O O O Si O O O Si O O O O O O Si O O O Si O O O O Hf Hf Hf O O Hf O Hf O Hf O O Hf O O Hf Hf O O Hf Hf O O Hf Hf O O O O Hf O O Hf O Hf O O Hf O O O O O O O Hf O O O O Hf Hf O O O O O Hf Hf O O O O O O O O Hf Hf O O Te O O O O O O Te O Sr Sr Te O O O O Te Te Te O", "tags": "1011010101001010100110011001000000101001000111001101111100101101010111101222222221111221111221211111112211122121212122121112112122111222121222221111111111111111111111", "positions_angstrom": [[3.026, 1.026, 12.745], [0.029, 0.477, 6.358], [5.58, 1.034, 11.033], [1.332, 1.154, 10.003], [0.359, 4.674, 5.719], [9.567, 2.733, 11.092], [9.82, 3.483, 7.741], [9.336, 1.28, 11.863], [0.684, 6.24, 7.929], [9.215, 9.169, 12.155], [0.181, 1.954, 5.707], [3.672, 9.9, 8.01], [10.127, 7.553, 10.16], [10.15, 7.222, 5.73], [4.649, 3.795, 9.673], [7.643, 7.976, 5.808], [10.31, 6.181, 9.268], [6.54, 6.491, 7.606], [8.519, 3.264, 5.438], [5.334, 0.049, 9.791], [1.266, 8.321, 12.148], [5.299, 6.483, 8.618], [2.772, 0.63, 7.409], [5.447, 2.596, 10.483], [8.46, 10.471, 11.405], [7.267, 3.893, 7.66], [9.726, 9.904, 8.879], [2.142, 5.149, 10.914], [4.418, 3.445, 8.11], [9.18, 8.419, 6.235], [9.658, 9.838, 5.559], [4.358, 3.107, 6.539], [4.987, 6.878, 5.527], [2.139, 1.494, 8.637], [0.072, 5.068, 12.9], [1.559, 10.446, 6.567], [2.462, 10.433, 13.732], [0.732, 6.16, 6.299], [6.57, 6.749, 6.018], [5.192, 7.965, 9.268], [3.713, 6.039, 6.19], [9.44, 8.628, 7.854], [3.912, 6.239, 7.794], [6.977, 0.514, 11.723], [4.333, 9.344, 9.389], [2.792, 6.611, 10.803], [8.556, 4.02, 8.615], [9.779, 0.637, 7.803], [4.547, 0.792, 12.226], [9.873, 6.523, 12.553], [2.232, 6.563, 5.797], [0.352, 2.426, 10.188], [5.442, 5.252, 9.708], [5.853, 8.188, 15.263], [8.419, 3.191, 10.02], [10.259, 7.903, 11.753], [7.074, 5.351, 5.367], [8.817, 5.601, 8.938], [9.698, 3.854, 12.245], [9.993, 3.36, 6.13], [0.694, 5.145, 10.148], [2.144, 1.125, 11.377], [3.708, 4.437, 5.842], [0.547, 10.204, 9.8], [3.584, 1.677, 6.45], [1.62, 4.916, 12.437], [7.146, 3.866, 6.036], [3.199, 4.035, 10.4], [3.199, 9.126, 10.517], [8.452, 10.081, 9.845], [2.856, 8.015, 11.68], [5.812, 2.971, 5.806], [9.027, 8.134, 18.53], [0.701, 6.663, 24.58], [7.704, 6.663, 24.573], [4.204, 0.044, 23.102], [5.953, 2.708, 24.203], [7.704, 0.046, 23.104], [5.954, 4.179, 22.81], [9.456, 6.708, 22.617], [9.453, 2.708, 24.209], [5.905, 5.477, 19.108], [4.258, 9.513, 19.282], [7.73, 5.587, 20.934], [2.457, 1.772, 20.501], [5.955, 6.707, 22.617], [9.454, 4.179, 22.819], [4.169, 4.29, 19.341], [4.246, 0.313, 20.915], [4.16, 5.553, 20.984], [7.657, 9.616, 19.308], [7.704, 5.294, 23.1], [7.7, 3.856, 24.63], [0.732, 5.59, 20.93], [0.704, 5.296, 23.105], [5.671, 1.36, 17.015], [5.607, 2.87, 18.637], [2.508, 0.395, 18.994], [9.405, 6.934, 20.483], [0.705, 4.269, 19.185], [4.442, 10.041, 17.207], [7.578, 2.895, 20.579], [2.45, 1.459, 22.62], [2.452, 9.432, 22.819], [9.365, 1.765, 20.466], [0.826, 0.239, 20.876], [6.003, 0.438, 18.946], [0.702, 0.046, 23.105], [5.955, 1.456, 22.62], [5.957, 6.955, 20.504], [2.45, 6.71, 22.622], [9.429, 3.101, 18.923], [4.204, 5.295, 23.101], [7.344, 2.07, 16.236], [4.205, 6.661, 24.575], [4.18, 4.829, 14.167], [9.453, 9.43, 22.814], [4.204, 3.854, 24.628], [4.211, 2.898, 20.833], [5.954, 9.428, 22.813], [5.907, 1.75, 20.508], [7.761, 8.123, 20.751], [9.855, 8.879, 15.767], [0.703, 1.414, 24.58], [7.595, 4.722, 17.151], [7.78, 4.404, 19.162], [2.453, 2.708, 24.206], [9.48, 5.575, 19.044], [7.702, 9.105, 24.63], [0.7, 9.106, 24.631], [0.6, 8.129, 20.476], [2.525, 8.4, 18.946], [2.462, 6.911, 20.473], [2.452, 7.958, 24.207], [4.204, 9.103, 24.629], [0.704, 3.856, 24.633], [7.597, 0.376, 20.993], [7.704, 1.413, 24.579], [4.191, 8.048, 20.76], [4.203, 1.412, 24.574], [2.454, 4.181, 22.816], [9.453, 1.459, 22.623], [5.954, 7.957, 24.203], [9.452, 7.957, 24.203], [3.934, 7.907, 12.82], [0.105, 4.912, 14.51], [8.394, 8.183, 16.657], [5.387, 0.475, 15.067], [6.969, 4.39, 14.476], [4.476, 2.786, 16.116], [3.075, 2.472, 13.528], [2.49, 3.111, 18.946], [0.437, 2.186, 15.231], [1.377, 3.742, 15.518], [2.526, 5.59, 18.979], [5.694, 6.498, 13.604], [0.19, 0.019, 14.268], [4.412, 9.38, 15.337], [0.681, 2.802, 20.699], [9.36, 0.287, 19.159], [0.6, 4.309, 17.109], [5.944, 8.367, 19.014], [4.822, 3.111, 14.246], [8.2, 3.697, 15.715], [0.921, 9.647, 19.187], [7.546, 9.786, 17.166]]}, "structure_after_r2SCAN": {"cell_angstrom": [10.5, 10.5, 30.0], "elements": "Si Si Si Si O Si O O O O O O O O Si O Si O O O O Si Si O Si O Si Si O Si O Si O O Si O O Si Si O Si O O O Si O Si O O O O O O O O Si O O O Si O O O O O O Si O O O Si O O O O Hf Hf Hf O O Hf O Hf O Hf O O Hf O O Hf Hf O O Hf Hf O O Hf Hf O O O O Hf O O Hf O Hf O O Hf O O O O O O O Hf O O O O Hf Hf O O O O O Hf Hf O O O O O O O O Hf Hf O O Te O O O O O O Te O Sr Sr Te O O O O Te Te Te O", "tags": "1011010101001010100110011001000000101001000111001101111100101101010111101222222221111221111221211111112211122121212122121112112122111222121222221111111111111111111111", "positions_angstrom": [[2.942, 1.121, 12.752], [0.029, 0.477, 6.358], [5.513, 1.053, 11.084], [1.31, 1.161, 9.989], [0.359, 4.674, 5.719], [9.534, 2.733, 11.087], [9.82, 3.483, 7.741], [9.284, 1.286, 11.862], [0.684, 6.24, 7.929], [9.139, 9.16, 12.125], [0.181, 1.954, 5.707], [3.672, 9.9, 8.01], [10.106, 7.573, 10.137], [10.15, 7.222, 5.73], [4.626, 3.806, 9.678], [7.643, 7.976, 5.808], [10.304, 6.19, 9.268], [6.54, 6.491, 7.606], [8.519, 3.264, 5.438], [5.264, 0.053, 9.853], [1.203, 8.341, 12.126], [5.299, 6.483, 8.618], [2.772, 0.63, 7.409], [5.404, 2.604, 10.497], [8.407, 10.475, 11.395], [7.267, 3.893, 7.66], [9.726, 9.904, 8.879], [2.115, 5.168, 10.934], [4.418, 3.445, 8.11], [9.18, 8.419, 6.235], [9.658, 9.838, 5.559], [4.358, 3.107, 6.539], [4.987, 6.878, 5.527], [2.139, 1.494, 8.637], [0.014, 5.086, 12.897], [1.559, 10.446, 6.567], [2.284, 10.585, 13.747], [0.732, 6.16, 6.299], [6.57, 6.749, 6.018], [5.181, 7.971, 9.266], [3.713, 6.039, 6.19], [9.44, 8.628, 7.854], [3.912, 6.239, 7.794], [6.923, 0.501, 11.734], [4.302, 9.339, 9.402], [2.776, 6.624, 10.836], [8.556, 4.02, 8.615], [9.779, 0.637, 7.803], [4.487, 0.863, 12.293], [9.82, 6.53, 12.512], [2.232, 6.563, 5.797], [0.312, 2.415, 10.177], [5.439, 5.248, 9.695], [5.522, 8.446, 15.447], [8.392, 3.187, 10.01], [10.204, 7.914, 11.739], [7.074, 5.351, 5.367], [8.817, 5.601, 8.938], [9.673, 3.848, 12.238], [9.993, 3.36, 6.13], [0.682, 5.153, 10.143], [2.146, 1.15, 11.336], [3.708, 4.437, 5.842], [0.542, 10.204, 9.792], [3.584, 1.677, 6.45], [1.565, 4.94, 12.444], [7.146, 3.866, 6.036], [3.18, 4.064, 10.403], [3.135, 9.117, 10.484], [8.439, 10.118, 9.824], [2.787, 8.046, 11.681], [5.812, 2.971, 5.806], [8.471, 8.567, 18.517], [0.165, 7.077, 24.586], [7.168, 7.077, 24.579], [3.668, 0.458, 23.108], [5.417, 3.122, 24.209], [7.167, 0.46, 23.11], [5.417, 4.593, 22.816], [8.919, 7.122, 22.623], [8.916, 3.122, 24.215], [5.381, 5.858, 19.098], [3.722, 9.89, 19.321], [7.195, 5.991, 20.928], [1.941, 2.164, 20.501], [5.418, 7.121, 22.623], [8.918, 4.593, 22.824], [3.657, 4.668, 19.334], [3.704, 0.726, 20.93], [3.636, 5.959, 20.973], [7.124, 10.002, 19.37], [7.168, 5.708, 23.106], [7.163, 4.27, 24.636], [0.197, 6.007, 20.932], [0.168, 5.71, 23.111], [5.338, 1.57, 17.041], [5.136, 3.226, 18.647], [1.986, 0.767, 19.009], [8.868, 7.329, 20.486], [0.176, 4.664, 19.214], [3.943, 10.335, 17.226], [7.06, 3.299, 20.602], [1.914, 1.873, 22.626], [1.916, 9.846, 22.825], [8.841, 2.16, 20.474], [0.29, 0.643, 20.856], [5.461, 0.792, 19.009], [0.165, 0.46, 23.111], [5.419, 1.87, 22.626], [5.422, 7.33, 20.512], [1.913, 7.124, 22.628], [8.904, 3.487, 18.923], [3.667, 5.709, 23.107], [6.936, 2.399, 16.212], [3.669, 7.075, 24.581], [3.946, 5.007, 14.24], [8.916, 9.844, 22.82], [3.668, 4.268, 24.634], [3.686, 3.31, 20.834], [5.418, 9.842, 22.819], [5.383, 2.16, 20.526], [7.23, 8.521, 20.789], [9.171, 9.362, 15.725], [0.167, 1.828, 24.586], [7.104, 5.03, 17.132], [7.245, 4.783, 19.168], [1.917, 3.122, 24.211], [8.951, 5.97, 19.039], [7.166, 9.519, 24.636], [0.164, 9.52, 24.637], [0.054, 8.548, 20.463], [1.988, 8.786, 18.963], [1.93, 7.303, 20.477], [1.916, 8.372, 24.213], [3.668, 9.517, 24.635], [0.167, 4.27, 24.639], [7.069, 0.784, 21.012], [7.167, 1.827, 24.585], [3.656, 8.452, 20.788], [3.666, 1.826, 24.58], [1.917, 4.595, 22.822], [8.916, 1.873, 22.629], [5.418, 8.371, 24.209], [8.916, 8.371, 24.209], [3.826, 8.031, 12.855], [-0.014, 4.982, 14.503], [7.774, 8.627, 16.666], [5.008, 0.646, 15.1], [6.887, 4.674, 14.431], [4.106, 2.944, 16.106], [2.931, 2.604, 13.458], [1.972, 3.486, 18.929], [0.292, 2.357, 15.472], [1.126, 3.965, 15.745], [2.003, 5.974, 18.991], [5.524, 6.682, 13.819], [-0.007, 0.289, 14.383], [4.029, 9.582, 15.422], [0.164, 3.205, 20.703], [8.812, 0.682, 19.172], [0.122, 4.669, 17.131], [5.414, 8.734, 19.037], [4.566, 3.292, 14.293], [7.906, 3.985, 15.821], [0.388, 10.041, 19.171], [6.934, 10.238, 17.213]]}, "run_times": ["melt and quench of 2 cells with the learned potential PET-MAD, 64 runs (166 atoms): 2,461 to 4,590 s each on 4 vCPUs (AMD EPYC, Intel Xeon).", "r²SCAN relaxation, 128 runs (166 atoms): 135 to 1,340 s each on 16 vCPUs (AMD EPYC, Intel Xeon).", "HSE06 single point, 3 runs (166 atoms): 553 to 999 s each on 16 vCPUs (AMD EPYC, Intel Xeon)."]}